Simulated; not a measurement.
{"step": "Sc(Me-amd)Cp2* → Sc(cyclo[CCHCHCHCH])(Me-amd)(Cp)* + H*", "covered_by": "(Cp)*, 4 in the cell, or 2.0 a nm²", "abbreviations": {"Me-amd": "N,N'-dimethylacetamidinate, C4H9N2", "Cp": "cyclopentadienyl, C5H5"}, "face": "Al₃Sc(111)", "about": "Part of a network of reactions for the thermal atomic layer deposition of Al3Sc on itself. The slab was cut from the crystal at rev-vdW-DF2's lattice (a = 4.094 Å), and is 7.3 Å thick, with its lowest 50% of atoms held and Al and Sc outermost. In rev-vdW-DF2 it had the lowest surface energy of 9 endings of 5 low-index faces that aren't polar, each in its smallest cell, at chemical potentials midway between those of the film's equilibria with its two neighbouring solids. In rev-vdW-DF2's tests of this slab with Cl, CO and an adatom, a finer k-mesh than the energies' moved an energy of adsorption by up to 0.03 eV (2.3%), a wider cell (where the site was the same) by 0.04 eV (2.8%), and more held layers by 0.11 eV (7.6%), where the percentages are of those energies' mean size.", "method": "Plane-wave PAW DFT in our DFT code. rev-vdW-DF2 made the structures and vibrations, from starts that learned potentials proposed, and r²SCAN+rVV10, optB88-vdW and RPBE are single points on those structures. optB88-vdW is close kin to rev-vdW-DF2, so their agreement shows little. RPBE has no dispersion, so it binds large fragments too weakly, to the slab and to each other. A star marks what is adsorbed. Energies are electronic, with no zero-point energy unless they say so. PET-MAD ran with D3 dispersion. The slab is Al84Sc28, with its lowest 56 atoms held, in a cell of 2.03 nm² by 30 Å, with a dipole correction. Its k-mesh is 2×2 shifted for structures and 2×2 shifted for energies, which are extrapolated from a Gaussian smearing of 0.2 eV. Each energy had a search for lower electronic states. rev-vdW-DF2's also tested for a magnet, and the other methods have spin only where it found one. In a bond or a structure the slab's atoms are marked (s) and the layer's (l), and z is from the slab's highest atom under the layer alone. Atoms count as bonded within 1.22 times the sum of their covalent radii plus 0.1 Å, and hollows of different stacking aren't told apart. Wavenumbers are with the slab held still, so by the reduced mass the stretch of a bond to one of its atoms is too low, by up to about half where that atom is much the lighter. The layer is held still too, so the stretch of a heavy atom's bond to one of its light atoms can be several times too low. The layer's copies are spectators, and whatever the equation names is added to them. Every structure has that same count, which stay whole on the slab but are arranged anew, and its energy is taken against the layer alone, as its own search arranged it, which needn't be the lowest way. What is added can squeeze the spectators into the rest of a small cell, which can cost more than on a wide face at this coverage. Only a metal atom that is added, bare or in a complex, may bond to spectators, and not if one of its ligands is their like. Any other bond to one counts as another species, and so as another step. Whether such a layer would form, or last at a process's temperature, isn't tested here. Each reactant and product is at its lowest found, in a cell of its own with the whole layer. But Sc(Me-amd)Cp2* was sought by landing the free molecule, so a lower form may lie behind a barrier. A path may pass through such a form, and the values still count from the given one.", "the_layer_alone_in_rev-vdW-DF2": {"copies_by_their_bonds": {"C to 1 Sc (×5)": 4}}, "search": "The learned potential PET-MAD began 18 scans and 40 guesses with the bonds half made, tried tops in 112 further arrangements of the spectators, and refined the lowest. DFT tried 3 of its lowest paths, and a lower one may exist. Moves between sites, of the spectators too, are taken to be faster than the step.", "known_errors": ["Against 15 barriers of small molecules on Ru, Rh, Ir and NiAl, derived from measurements (three are those of functionals that match molecular beams, one of them RPBE), the mean absolute error was 0.41 eV (46% of the mean size) in rev-vdW-DF2, 0.50 (55%) in r²SCAN+rVV10, 0.35 (39%) in optB88-vdW and 0.16 (18%) in RPBE. On average rev-vdW-DF2 put the 7 from the gas 0.56 eV (77%) too low, the 5 splittings on the surface 0.29 eV (31%) too low and the 3 recombinations 0.28 eV (22%) too high. In rev-vdW-DF2, 29 differences between them of over 0.2 eV (0.87 on average) were 58% off, and 86% had the right sign. So rev-vdW-DF2 missed our pass mark (0.2 eV and 25%, with differences under 50% off and 85% right in sign). RPBE met it. Trends between faces are barely tested. No measured case had a halogen, a precursor or a large ligand, or was on Mo or a silicide.", "In all 26 whole reactions that were checked against tabulated enthalpies (of metal halides, carbonyls and RuO₄), all four methods put the way from the gaseous precursor to the film too far uphill, by a mean 1.6 to 1.9 eV a molecule (47% to 57% of the mean size). Their spread doesn't show this error, and how it's shared among the steps is unknown.", "That check is of clean faces. Among spectators only two values were checked, water's binding among O on Ru and CO's barrier to burning among O on Rh (with 0.44 of a layer, against the measured 0.5), and the mean absolute error was 0.18 eV (20% of the mean size) in rev-vdW-DF2, 0.33 (37%) in r²SCAN+rVV10, 0.18 (21%) in optB88-vdW and 0.27 (30%) in RPBE. These are too few for a pass.", "A lower arrangement may exist. A fragment that is no step's reactant has seldom had such a start.", "Of 161 random states and tops on covered faces, a search twice as long from another seed found one lower by over 0.1 eV for 29 (18%), by 1.12 eV at most, and only a higher one for 25. It found one for 1 of the 2 that had none.", "In 14 random cases with no spin in the narrower cells, VASP's r²SCAN+rVV10 gave the saddles' heights over their two ends within 0.008 eV of this program's on average (1.0% of their mean size), and 0.04 eV at worst."], "outcome": "The top is a saddle that was converged on DFT's forces, with a negative curvature along its mode. DFT relaxations from its two sides gave the structures before and after it. Those could stop at 0.05 eV/Å, so either may be a shelf and no true minimum.", "top_above_the_reactants_eV": {"covered": {"rev-vdW-DF2": 1.26, "r²SCAN+rVV10": 1.36, "optB88-vdW": 1.26, "RPBE": 1.69, "range": "0.43 eV, 31% of their mean size (0.10 eV without RPBE)"}}, "top_above_the_free_molecule_eV": {"covered": {"rev-vdW-DF2": 0.22, "r²SCAN+rVV10": 0.32, "optB88-vdW": -0.05, "RPBE": 2.19, "range": "2.24 eV, 322% of their mean size (0.37 eV without RPBE)", "signs": "differ"}}, "rates": {"about": "By transition-state theory, at kT/h over the highest in free energy of the top and the two sides, with no tunnelling, diffusion or count of equivalent paths. Where two fragments meet, a constant is per site, and is to be multiplied by both coverages. The adsorbate's atoms vibrate harmonically on a rigid slab, with imaginary modes and those under 50 cm⁻¹ raised to that, which understates the entropy of what is loosely bound. They leave out the layer's own vibrations and the entropy of its arrangements. The products apart have no energy here, so no rise to them is counted.", "°C": [200, 300, 400], "forward": {"rev-vdW-DF2_zero_point_change_to_the_top_eV": -0.2, "rev-vdW-DF2_prefactor_over_the_top_at_300_°C_per_s": "5.9e+11", "log10_rate_constant_per_s": {"rev-vdW-DF2": [0.4, 2.4, 3.9], "r²SCAN+rVV10": [-0.6, 1.6, 3.1], "optB88-vdW": [0.5, 2.5, 3.9], "RPBE": [-4.2, -1.3, 0.7], "range": [4.7, 3.8, 3.2], "range_without_RPBE": [1.1, 0.9, 0.8]}}, "from_the_gas": {"about": "Of an ideal gas that is trapped at every collision, and then either leaves or takes this step, on 15 sites a nm². It assumes a free way to where the path begins, which may be a ready hole in the layer, so the real chance may be orders of magnitude lower.", "collisions_per_site_and_s_at_10_Pa": [5000.0, 4500.0, 4200.0], "log10_chance_per_collision_if_the_way_in_is_free": {"rev-vdW-DF2": [-7.9, -7.7, -7.4], "r²SCAN+rVV10": [-8.9, -8.5, -8.1], "optB88-vdW": [-5.0, -5.2, -5.4], "RPBE": [-28.9, -25.0, -22.2], "range": [23.9, 19.8, 16.8], "range_without_RPBE": [3.9, 3.3, 2.7]}}}, "in_rev-vdW-DF2": {"apart": {"Sc(Me-amd)Cp2*": "C to 1 Sc"}, "along_the_path": {"before": {"eV_against_the_top_on_the_structures_mesh": -1.16, "parting_C17–H18_Å": 1.1, "bonded": "C to 1 Sc"}, "top": {"eV_against_the_top_on_the_structures_mesh": 0.0, "parting_C17–H18_Å": 1.75, "bonded": "C to 1 Sc; H to 1 Al and 1 Sc"}, "after": {"eV_against_the_top_on_the_structures_mesh": -1.16, "parting_C17–H18_Å": 3.05, "bonded": "C to 1 Al and 1 Sc; H to 2 Al and 1 Sc; C to 1 Sc"}}, "at_the_top": {"bonds_to_the_slab_Å": {"C17–Sc(s)": [2.31], "H18–Al(s)": [1.84], "H18–Sc(s)": [1.98]}, "own_bonds_Å": {"Sc1–N6": 2.25, "C2–N6": 1.45, "Sc1–C7": 2.63, "N6–C7": 1.34, "C7–C8": 1.51, "Sc1–N12": 2.18, "C7–N12": 1.33, "N12–C13": 1.44, "Sc1–C17": 2.56, "Sc1–C19": 2.54, "C17–C19": 1.43, "Sc1–C21": 2.56, "C19–C21": 1.42, "Sc1–C23": 2.52, "C21–C23": 1.41, "Sc1–C25": 2.46, "C17–C25": 1.43, "C23–C25": 1.42, "Sc1–C27": 2.5, "Sc1–C29": 2.52, "C27–C29": 1.42, "Sc1–C31": 2.52, "C29–C31": 1.42, "Sc1–C33": 2.52, "C31–C33": 1.42, "Sc1–C35": 2.51, "C27–C35": 1.42, "C33–C35": 1.41}, "bader_charge_e": -1.07, "bader_charges_e": {"Sc1": 1.79, "C2": 0.32, "N6": -1.18, "C7": 1.0, "C8": 0.0, "N12": -1.21, "C13": 0.37, "C17": -0.45, "C19": -0.15, "C21": -0.13, "C23": -0.15, "C25": -0.19, "C27": -0.16, "C29": -0.13, "C31": -0.17, "C33": -0.12, "C35": -0.13}, "work_function_eV": {"the_layer_alone": 3.96, "with_it": 3.82}, "wavenumbers_cm-1": "694i 30 32 39 42 47 60 81 103 107 122 128 143 145 169 185 196 199 214 224 231 241 268 276 305 308 348 357 366 503 543 546 584 597 604 607 610 756 766 767 770 781 786 822 828 833 834 835 867 870 876 948 1002 1005 1008 1012 1017 1044 1048 1049 1053 1068 1084 1109 1120 1127 1135 1162 1182 1206 1248 1276 1319 1337 1354 1357 1364 1377 1396 1399 1409 1413 1428 1430 1431 1443 1448 1449 1468 1516 2747 2877 2880 2913 2920 2942 3003 3004 3046 3093 3099 3108 3116 3119 3124 3132 3139 3149", "to_the_nearest_spectators_Å": ["H26–H(l) 2.11", "H20–H(l) 2.12", "H20–H(l) 2.41"]}}, "notes": ["The two faces' tops are bound in unlike ways, so their difference includes a change of path.", "In RPBE the reactant lies above the free molecule at this structure, so barriers and rates from that state mean little there."], "doubts": ["The barrier to getting through the layer from the gas has no estimate here, and may be what limits this step."], "run_times": ["a search for a fragment's layers with the learned potential PET-MAD (192 atoms): 4,096 s on 16 vCPUs (AMD EPYC).", "anneals by molecular dynamics, and relaxations with a learned potential, and not DFT (152 atoms): 189 s on one shared H100.", "relaxations with a learned potential, and not DFT (152 atoms): 2 s on one shared H100.", "rev-vdW-DF2 relaxation of a slab in our DFT code, 5 runs (152 atoms): 185 to 487 s each on 16 vCPUs (AMD EPYC).", "rev-vdW-DF2 single point on a slab in our DFT code, with a search for lower electronic states, 4 runs (152 to 188 atoms): 37 to 473 s each on 16 vCPUs (AMD EPYC, Intel Xeon).", "a search for a fragment's poses with the learned potential PET-MAD (148 atoms): 2,035 s on 16 vCPUs (AMD EPYC).", "a search for a step's saddles with the learned potential PET-MAD, 2 runs (148 to 188 atoms): 3,141 to 3,866 s each on 16 vCPUs (AMD EPYC, Intel Xeon).", "a search for a fragment's poses among spectators with the learned potential PET-MAD (188 atoms): 1,022 s on 16 vCPUs (Intel Xeon).", "rev-vdW-DF2 search for a saddle and its ends in our DFT code, with the learned potential PET-MAD choosing the steps (188 atoms): 1,896 s on 16 vCPUs (AMD EPYC).", "r²SCAN+rVV10 single point on a slab in our DFT code, with a search for lower electronic states, 2 runs (152 to 188 atoms): 191 to 229 s each on 16 vCPUs (AMD EPYC, Intel Xeon).", "optB88-vdW single point on a slab in our DFT code, with a search for lower electronic states, 2 runs (152 to 188 atoms): 53 to 66 s each on 16 vCPUs (AMD EPYC).", "RPBE single point on a slab in our DFT code, with a search for lower electronic states, 2 runs (152 to 188 atoms): 61 to 83 s each on 16 vCPUs (AMD EPYC, Intel Xeon).", "rev-vdW-DF2 force constants of an adsorbate by finite differences in our DFT code, 6 runs (188 atoms): 864 to 2,207 s each on 16 vCPUs (AMD EPYC, Intel Xeon)."]}